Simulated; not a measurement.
{"formula": "ZnFe2O4", "space_group": "Fd-3m", "property": "the electronic and static permittivities, Born charges and optical vibrations at Γ", "method": {"name": "the dielectric response, starting from the crystal as relaxed in PBE+D3", "program": "our DFT code", "run_in": "PBE+D3", "as_run": ["Our DFT code calculated the response to a field and the vibrations at Γ by perturbation theory in PBE+D3, for the relaxed crystal, in its magnetic order and averaged over that order's domains."], "by_quantity": ["birefringence: PBE+D3, of the electrons alone, at long wavelengths; in size", "refractive index: PBE+D3, of the electrons alone, at long wavelengths"], "in_general": "Perturbation theory gives the electronic permittivity and, except in most magnets, the Born charges. Where it can't take the ground state's functional, another stands in. Harmonic vibrations give the ions' part. Against measurements, r²SCAN's electronic permittivity was typically 5% off (HSE06's 2%), at worst 31% high or 66% low, and the top frequency 3%. Across 120 crystals, r²SCAN's static permittivity was typically 4% off below 20, and 21% above. Our DFT code gives the electrons' response and force constants. A repeat uses VASP. Our own scripts take slopes where runs give only forces or Berry phases, impose symmetry and sum rules, find the modes, and apply Gonze and Lee's formulas.", "caveats": ["In our tests r²SCAN's ε∞ was 7% above measurement in GaAs, but 29% in Cu₂O, whose band edge has d states."]}, "notes": ["Our DFT code calculated the response to a field and the vibrations at Γ by perturbation theory in PBE+D3, for the relaxed crystal, in its magnetic order and averaged over that order's domains."], "caution": "Some of these results are doubtful; see the notes after them.", "structure": {"origin_choice": 2, "cell": {"a": 8.445}, "sites": [["Zn", "8a", 0.125, 0.125, 0.125], ["Fe", "16d", 0.5, 0.5, 0.5], ["O", "32e", 0.2606, 0.2606, 0.2606]], "relaxed_in": "PBE+D3", "starting_structure": "a measured one from the Crystallography Open Database"}, "values": {"electronic_permittivity": 16.4, "static_permittivity": 40.8, "refractive_index": 4.05, "birefringence": 0, "lowest_optical_vibration_at_Γ_in_cm⁻¹": 94, "highest_vibration_at_Γ_without_the_longitudinal_shift_in_cm⁻¹": 603, "highest_vibration_at_Γ_with_the_longitudinal_shift_in_cm⁻¹": 603}, "notes_on_the_results": {"notes": ["Electronic permittivity ε∞, with the ions held: 16.40. Well below the gap and above the vibrations, the mean gives a refractive index of 4.050. In PBE+D3, whose gaps are usually too narrow, the least direct gap is only 0.32 eV, so the index and the figures that follow from it may be too large. In our tests r²SCAN's ε∞ was 7% above measurement in GaAs, but 29% in Cu₂O, whose band edge has d states.", "Born charges in e, as means over directions: Zn +2.68, Fe +4.53 (principal values +3.60, +3.60 and +6.41), O −2.94.", "Static permittivity, with the ions free and the cell held: 40.8. Of the 24.4 that the ions add to the mean, 20.0 comes from the vibration at 278 cm⁻¹ (kinetic energy 53% O, 32% Fe and 15% Zn) and 3.93 from that at 307 cm⁻¹ (64% Fe, 24% O and 12% Zn). The lowest vibration that adds 0.1 or more is at 141 cm⁻¹ (45% Fe, 45% Zn and 10% O), and adds 0.14. The polar vibrations' mean frequency, weighted by what each adds and taken over inverse squares, is 281 cm⁻¹.", "Optical vibrations at Γ, without the longitudinal shift, in cm⁻¹: 94 (×3), 141* (×3), 164 (×3), 180 (×2), 253 (×3), 278* (×3), 307* (×3), 307 (×2), 320 (×3), 357, 368 (×3), 444 (×2), 480* (×3), 494 (×3), 597, 603. Those marked * are infrared-active. The lowest one's kinetic energy is 97% Fe, and the highest one's 100% O. With the field that a long polar wave brings, the polar vibrations reach 498 cm⁻¹ at most, so the highest frequency is still the 603 of one that isn't polar."], "on_the_method": {"caveats": ["In PBE+D3, whose gaps are usually too narrow, the least direct gap is only 0.32 eV, so the index and the figures that follow from it may be too large."]}}, "run_times": {"this_calculation": ["Our DFT code, PBE+D3 DFPT Γ-point phonons, permittivity and Born charges with their ground state (28 atoms, 150 k-points, 600-point k-mesh for the field's response in a reduced basis, spin-polarised): 50 min on 32 vCPUs (AMD EPYC)."]}}